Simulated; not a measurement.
{"formula": "Ti4V2Ga3C3", "space_group": "C2/c", "property": "electric field gradients and quadrupole couplings", "method": {"name": "r²SCAN", "program": "dft", "known_error": "In our tests on 74 crystals, 83 quadrupole couplings of various elements lay typically 10% from the measured ones, and within 25% four times in five, though small ones can be far off."}, "notes": ["The gradients are for atoms at rest. Vzz is the tensor's principal value of largest size. A coupling is the size of eQVzz/h, for the isotope's tabulated quadrupole moment Q (Stone, IAEA, INDC(NDS)-0833, 2021). A site's number counts its element's sites in the structure's order."], "caution": "Some of these results are doubtful; see the notes after them.", "values": {"sites": {"Ti1": {"Vzz_1e21_V_per_m2": 1.6, "asymmetry": 0.28, "isotope": "49Ti", "quadrupole_coupling_size_MHz": 9.57, "highest_NQR_line_MHz": 2.03}, "Ti2": {"Vzz_1e21_V_per_m2": 1.59, "asymmetry": 0.31, "isotope": "49Ti", "quadrupole_coupling_size_MHz": 9.51, "highest_NQR_line_MHz": 2.02}, "V": {"Vzz_1e21_V_per_m2": 2.21, "asymmetry": 0.33, "isotope": "51V", "quadrupole_coupling_size_MHz": 2.77, "highest_NQR_line_MHz": 0.588}, "Ga1": {"Vzz_1e21_V_per_m2": -14.1, "asymmetry": 0.24, "Vzz_axis": "at 36° to its shortest bond (to V)", "isotope": "69Ga", "quadrupole_coupling_size_MHz": 58.4, "highest_NQR_line_MHz": 29.5}, "Ga2": {"Vzz_1e21_V_per_m2": -14.1, "asymmetry": 0.22, "Vzz_axis": "at 36° to its shortest bond (to V)", "isotope": "69Ga", "quadrupole_coupling_size_MHz": 58.1, "highest_NQR_line_MHz": 29.3}, "C1": {"Vzz_1e21_V_per_m2": 0.32, "asymmetry": 0.67}, "C2": {"Vzz_1e21_V_per_m2": 0.24, "asymmetry": 0.41}}}, "structure": {"cell": {"a": 9.05, "b": 5.228, "c": 13.423, "beta": 103.02}, "sites": [["Ti", "8f", 0.1135, 0.0799, 0.0897], ["Ti", "8f", 0.2183, 0.0851, 0.4102], ["V", "8f", 0.0584, 0.4152, 0.9203], ["Ga", "4e", 0, 0.8915, 0.25], ["Ga", "8f", 0.154, 0.4291, 0.2491], ["C", "4c", 0.25, 0.25, 0], ["C", "8f", 0.0818, 0.2543, 0.5]], "relaxed_in": "r²SCAN", "starting_structure": "a calculated one from the Open Quantum Materials Database"}, "ground_state": {"method": "r²SCAN", "program": "dft", "energy_above_hull_meV_per_atom": 0, "magnetic_order": "none"}, "notes_on_the_results": {"notes": ["By Löwdin's projections, Ga1's p orbital along the axis of Vzz holds 1.05 electrons, and the two across it 0.67 each on average; Ga2's p orbital along the axis of Vzz holds 1.05 electrons, and the two across it 0.67 each on average. These counts move charge from anions to cations, so they compare only between sites with like neighbours, and to about 0.03 electron. In our tests such counts followed large changes of a gradient, but not always those of about 10%.", "At Ti1, Ti2, V, C1 and C2, a coarser mesh of k-points may change the gradient by up to a quarter, or by 0.04 × 10²¹ V/m² where it is small."]}, "run_times": {"this_property": ["r²SCAN single point with electric field gradients, 2 runs (24 atoms): 38 s (300 k-points) and 65 s (576 k-points) on 16 vCPUs (Intel Xeon).", "r²SCAN single point (24 atoms, 300 k-points): 47 s on 16 vCPUs (Intel Xeon).", "Together these used 40 vCPU-minutes."]}}